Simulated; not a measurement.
{"film": "amorphous Ga₂O₃", "atoms_in_a_cell": {"Ga": 72, "O": 108}, "method": "Plane-wave PAW calculations in our DFT code, on periodic amorphous cells of about 72 metal atoms, which a learned potential quenched and r²SCAN relaxed. The other methods are single points there, and the nuclei are at rest. DD-PBE0 has 1/ε∞ of exact exchange, and HISS is a double range-separated hybrid. DD-RSH-CAM has Thomas and Fermi's range here, counting the d shells, which isn't fitted to ε(q) as the published method's is. In the gaps that share is 0.307 and that range 1.3 Å⁻¹, while for ε∞ DD-PBE0's share is 1.11 over r²SCAN's ε∞ of the cell. The structures are from the one k-point (¼, ¼, ¼), and the levels and masses from a 2×2×2 mesh that includes Γ. Permittivities are by perturbation theory, with the field on a shifted 2×2×2 mesh. The middle of the smooth cutoff is at 540 eV, or 510 in the hybrids and 570 in TASK, and the ageing's trials were at 330.", "film's_making": "The film is modelled by 8 cubic, periodic and stoichiometric cells of 180 atoms, with no surface and no hydrogen of their own. A learned potential cooled each from a melt, at 10 K/ps from 1,900 to 700 K, at no pressure. r²SCAN relaxed the cells to zero pressure, though a cube keeps a shear stress of about 1 GPa, and aged them: it put a vacancy (neutral, and +2) or a proton at each O, or a hydride beside each metal atom, relaxed, undid that and relaxed again, and kept any form that was over 0.04 eV lower with no O–O or metal–metal bond. A wider search can still find lower ones. A sputtered or ALD film isn't made so, and its structure may differ.", "definitions": "The gap is from the highest filled level to the lowest empty one. The former is a localised tail state, so it isn't a Tauc gap. An edge's zero is the electrostatic potential within 0.5 Å of the O nuclei, less the free atom's, as a mean. It depends on the PAW datasets, so only changes between films in one method mean anything. Those aren't band offsets, since the zero moves with O's neighbours, as a core level does. The mass is the mean of three at the conduction band's minimum, with no carriers. The ions' part is harmonic and at fixed strain, and one soft mode can raise it greatly, so a film's is its cells' median. A metal atom is bonded to each O within 2.65 Å for In, 2.4 for Ga and 2.5 for Zn. The number of atoms that a state is spread over is the inverse of the sum of their shares' squares. Bragg strength is the mean of the three largest |⟨exp(ik·r)⟩|², and crystal-like atoms are counted by Steinhardt's q₆, each for the more ordered of the cations and the anions. A cell that passed 0.35 or 25% was dropped.", "known_errors": "In one cell of InGaZnO₄, Γ alone gave gaps within 0.05 eV (1.1%) of this mesh's in r²SCAN, TASK, HSE06, PBE0, DD-RSH-CAM and G₀W₀, and finer meshes raised r²SCAN's ε∞ by 0.4%. G₀W₀'s gap there, at Γ, was 21% wider from HSE06 than from r²SCAN. Before any ageing, eight cells of InGaZnO₄ that were three times as large had mean gaps at Γ 11 ± 4% narrower in r²SCAN and 7 ± 2% in HSE06 than eight of this size (with standard errors). So the gap isn't converged in size, probably since a larger cell holds a deeper tail state. In r²SCAN those cells were 1.3 ± 0.8% denser, and their mean bonds 0.1 to 0.2% longer. For ten cells drawn at random across the films, r²SCAN in VASP (at 600 eV, with its own PAW datasets) gave gaps at Γ 1.2 to 2.7% narrower than our DFT code's, and pressures of 0.8 to 1.1 GPa, which our DFT code's stiffnesses turn into 0.8 to 1.2% more volume. With harder datasets, at 750 eV and Γ alone, one of them had −0.6 GPa.", "lab_check": "Against measured films, r²SCAN's densities of InGaZnO₄, In₂O₃ and Ga₂O₃ were 2.3% off and the peaks of six bond lengths 0.9% (root mean squares), within our bars of 5 and 2%. Ten measured gaps, of eight compositions from In:Ga:Zn 1:0:1 to Ga₂O₃, were compared with the nearest of ours. On average HSE06's were 21% too narrow, which misses our bar of 15%, r²SCAN's 56%, TASK's 25% and those of G₀W₀ on r²SCAN 6%, while HISS's were 8% too wide, DD-PBE0's 9% and DD-RSH-CAM's 34%. A measured gap is an extrapolated onset, which leaves out the tail states that set these. HSE06's changes with composition were off by 18% of the measured changes (0.14 eV), within our bar of 50%. With no bar set, for InGaZnO₄ and Ga₂O₃ the root of DD-PBE0's ε∞ was 3 to 5% under the refractive index at 620 to 980 nm, and that ε∞ with the ions' part was 1 and 10% over the static permittivity. The masses and edges weren't checked.", "cell": 6, "structure_in_r²SCAN": {"cube's_side_Å": 12.9124, "positions_Å": ["Ga 11.812 12.702 8.539", "Ga 4.530 5.071 12.871", "Ga 6.384 8.966 6.194", "Ga 11.759 6.742 4.050", "Ga 6.735 6.175 8.852", "Ga 8.999 1.876 3.492", "Ga 9.043 4.781 4.780", "Ga 3.510 2.061 7.204", "Ga 10.443 8.219 7.980", "Ga 12.893 10.608 10.761", "Ga 6.283 3.967 6.252", "Ga 3.786 1.379 4.003", "Ga 1.187 1.788 5.480", "Ga 4.739 1.580 12.344", "Ga 2.593 0.763 10.112", "Ga 5.046 3.203 2.075", "Ga 8.700 3.671 7.590", "Ga 0.601 10.064 7.693", "Ga 6.311 0.093 2.917", "Ga 8.212 11.850 0.984", "Ga 9.743 5.505 9.920", "Ga 7.319 6.820 11.812", "Ga 1.226 4.277 8.075", "Ga 4.268 8.134 11.803", "Ga 6.505 6.429 4.190", "Ga 10.661 4.605 2.242", "Ga 9.468 10.941 3.436", "Ga 11.803 2.553 7.335", "Ga 0.430 6.431 1.365", "Ga 0.800 4.263 3.530", "Ga 0.443 0.152 12.742", "Ga 9.822 8.982 11.264", "Ga 3.819 11.552 8.513", "Ga 3.952 5.341 7.628", "Ga 4.728 7.019 2.108", "Ga 6.687 9.882 12.231", "Ga 3.847 4.963 4.349", "Ga 11.719 9.854 5.445", "Ga 10.244 6.536 0.034", "Ga 6.624 1.287 5.650", "Ga 7.794 9.645 9.223", "Ga 4.266 3.643 10.156", "Ga 1.760 8.440 3.405", "Ga 1.744 7.763 9.467", "Ga 9.237 7.943 4.800", "Ga 1.526 5.050 11.157", "Ga 9.850 1.840 9.676", "Ga 11.186 5.738 6.994", "Ga 7.431 5.057 1.367", "Ga 0.319 3.306 0.700", "Ga 4.134 9.798 1.713", "Ga 7.338 2.876 10.791", "Ga 0.074 2.458 10.417", "Ga 2.929 9.277 6.429", "Ga 10.428 12.226 11.524", "Ga 7.389 12.730 10.819", "Ga 10.896 0.303 1.565", "Ga 1.415 6.516 5.848", "Ga 3.672 12.540 1.721", "Ga 4.809 11.425 5.229", "Ga 10.398 3.515 12.267", "Ga 1.514 11.318 4.508", "Ga 7.780 1.914 0.655", "Ga 4.258 11.461 11.713", "Ga 0.076 8.038 12.079", "Ga 0.920 10.519 1.257", "Ga 6.822 11.666 7.630", "Ga 4.887 8.495 8.830", "Ga 11.569 0.244 4.821", "Ga 0.737 0.810 2.726", "Ga 6.854 9.905 2.963", "Ga 9.418 0.594 6.628", "O 12.291 4.288 7.670", "O 4.722 4.985 6.027", "O 5.041 11.444 2.429", "O 12.248 1.866 5.745", "O 11.479 6.263 1.400", "O 0.018 11.308 9.028", "O 11.360 3.384 0.939", "O 10.792 6.435 8.704", "O 2.170 8.055 5.201", "O 9.781 6.312 4.007", "O 4.632 8.624 6.913", "O 0.423 8.819 0.770", "O 7.813 2.740 6.264", "O 7.314 7.633 5.311", "O 7.670 0.055 6.623", "O 6.821 6.432 2.390", "O 7.413 10.210 0.974", "O 0.499 10.447 5.851", "O 3.458 8.165 10.149", "O 5.302 2.319 6.488", "O 6.522 1.493 11.870", "O 7.529 9.997 7.243", "O 1.212 2.493 3.725", "O 8.810 7.621 12.492", "O 4.256 3.241 3.801", "O 8.619 9.302 3.636", "O 2.017 5.204 4.572", "O 3.144 8.249 2.262", "O 10.495 0.036 9.825", "O 5.036 10.288 9.241", "O 7.004 0.313 1.192", "O 11.440 0.359 12.685", "O 4.891 6.398 8.749", "O 9.897 4.529 6.407", "O 2.939 1.121 5.611", "O 4.467 5.071 1.868", "O 0.559 12.884 4.648", "O 6.067 3.996 10.219", "O 9.942 11.603 1.733", "O 9.239 5.153 1.086", "O 7.212 4.908 7.620", "O 9.812 7.375 6.510", "O 3.870 0.042 12.825", "O 5.293 0.174 4.621", "O 5.602 8.755 2.206", "O 7.705 11.643 3.196", "O 1.440 3.482 9.684", "O 8.170 9.852 11.114", "O 3.183 0.624 8.367", "O 10.978 12.541 6.916", "O 0.972 6.459 12.492", "O 3.425 4.852 11.322", "O 0.990 0.943 11.043", "O 0.821 11.323 12.181", "O 0.408 3.747 11.878", "O 1.777 2.932 6.868", "O 9.551 8.925 9.353", "O 7.188 4.822 4.778", "O 9.142 3.800 9.397", "O 6.118 8.185 11.531", "O 4.476 3.144 0.290", "O 9.781 0.889 4.852", "O 0.950 1.623 0.970", "O 3.189 11.915 10.323", "O 2.736 10.939 1.293", "O 1.071 4.644 1.724", "O 7.600 11.639 9.273", "O 3.886 1.929 10.743", "O 3.173 10.643 5.012", "O 4.153 6.918 0.202", "O 3.840 3.657 8.378", "O 0.632 8.892 10.529", "O 1.485 8.372 7.756", "O 11.188 7.832 11.832", "O 6.000 10.099 4.771", "O 7.242 1.504 3.885", "O 2.469 10.662 7.637", "O 10.457 5.227 11.572", "O 6.741 8.093 8.769", "O 2.546 0.182 3.082", "O 12.546 1.513 8.687", "O 6.920 3.284 1.676", "O 4.671 6.585 3.998", "O 4.776 1.258 2.312", "O 4.468 9.826 12.614", "O 0.507 7.103 3.112", "O 0.186 12.205 1.593", "O 11.964 4.847 3.645", "O 5.089 11.861 7.054", "O 10.885 11.287 4.548", "O 9.981 2.052 7.743", "O 2.175 5.722 7.317", "O 1.139 6.097 9.724", "O 11.068 10.521 11.302", "O 6.099 11.609 11.618", "O 11.669 9.411 7.303", "O 9.538 3.622 3.464", "O 11.132 2.564 10.820", "O 8.730 12.477 12.139", "O 11.126 8.503 4.368", "O 6.494 5.416 12.677", "O 11.739 0.994 3.022", "O 9.335 1.432 1.712", "O 8.633 2.928 12.206", "O 8.053 1.402 9.861", "O 12.483 6.447 5.837", "O 8.018 6.182 10.193", "O 0.989 10.098 3.208"], "greatest_shear_stress_from_being_held_cubic_GPa": 1.4}, "network_in_r²SCAN": {"percent_of_atoms_by_their_number_of_bonds": {"Ga": {"4": 51, "5": 43, "6": 6}, "O": {"2": 4, "3": 90, "4": 6}}, "bonds'_quartiles_Å": {"Ga–O": [1.852, 1.887, 1.941]}, "percent_of_linked_polyhedra_that_share": {"a corner": 87, "an edge": 13, "a face": 0}, "radius_of_a_cell's_widest_void_to_the_nuclei_Å": 2.7, "Bragg_strength": 0.18, "percent_of_crystal-like_atoms": 4, "mean_Bader_charges_e": {"Ga": 1.98, "O": -1.32}}, "edge_states_in_HSE06": {"highest_filled": {"atoms_that_it_is_spread_over": 2, "percent_on": {"Ga": 4, "O": 96}}, "lowest_empty": {"atoms_that_it_is_spread_over": 166, "percent_on": {"Ga": 46, "O": 54}}}, "warnings_on_these_values": ["permittivities: soft_polar_mode"], "values": {"gap, in eV": {"r²SCAN": 2.3, "TASK": 3.5, "HSE06": 3.43, "HISS": 4.48, "DD-PBE0": 4.73, "DD-RSH-CAM": 5.47, "G₀W₀ on r²SCAN": 4.06}, "valence edge against a reference at the O atoms, in eV": {"r²SCAN": -10.1, "TASK": -10.63, "HSE06": -10.88, "HISS": -11.95, "DD-PBE0": -11.71, "DD-RSH-CAM": -12.42}, "conduction edge against a reference at the O atoms, in eV": {"r²SCAN": -7.81, "TASK": -7.13, "HSE06": -7.44, "HISS": -7.47, "DD-PBE0": -6.98, "DD-RSH-CAM": -6.95}, "electron's effective mass, in m₀": {"r²SCAN": 0.289, "TASK": 0.338, "HSE06": 0.303}, "optical permittivity ε∞": {"r²SCAN": 3.52, "DD-PBE0": 3.22}, "ions' part of the static permittivity": {"r²SCAN": 7.1}, "density, in g/cm³": {"r²SCAN": 5.2}, "mean Ga–O bond, in Å": {"r²SCAN": 1.907}, "mean number of bonds of Ga": {"r²SCAN": 4.54}, "mean number of bonds of O": {"r²SCAN": 3.03}}, "ageing_in_r²SCAN": {"trials": 396, "of_which_lowered_the_cell": 0, "lower_forms_taken": 0, "each_cell's_fall_in_energy_eV": [0.0], "like_trials_afterwards_at_random_sites": 24, "falls_of_over_0.04_eV_in_those": []}, "note_on_the_runs": "A run of the ageing, or of its test, holds dozens to hundreds of relaxations, of which only the longest gives the steps and atoms below. A figure in a warning there is one run's.", "run_times": ["anneals by molecular dynamics, and relaxations with a learned potential, and not DFT, 7 runs (180 atoms): 141 to 1,113 s each on one shared H100.", "r²SCAN relaxation of the atoms and the volume, in our DFT code (180 atoms): 9 s on one H200.", "r²SCAN relaxations that age the cell, in our DFT code, 2 runs (179 to 181 atoms): 58 to 1,211 s each on one H200.", "permittivities by perturbation theory, in r²SCAN and then DD-PBE0, in our DFT code (180 atoms): 176 s on one H200.", "single points in r²SCAN, TASK, HSE06, HISS, DD-PBE0, DD-RSH-CAM, with the search for lower states, in our DFT code (180 atoms): 187 s on one H200.", "G₀W₀ on r²SCAN, in our DFT code (180 atoms): 36 s on one H200.", "effective masses by perturbation theory, in r²SCAN, TASK and HSE06, in our DFT code (180 atoms): 21 s on one H200.", "r²SCAN relaxations that test the cell's ageing, in our DFT code (179 atoms): 78 s on one H200."]}